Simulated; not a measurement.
{"formula": "CsAuCl3", "space_group": "Pm-3m", "property": "Bader charges", "method": {"name": "r²SCAN+rVV10, with Bader's analysis of the density", "program": "our DFT code", "known_error": "In our tests on over 100 crystals, our DFT code's and VASP's mean charges of an element differed by 0.01 e in the median, and by about 0.3 e at most, in perchlorates, where our DFT code's match a calculation with all the electrons."}, "notes": ["A Bader charge is not an oxidation state: in a salt it's usually smaller, and in an alloy it also counts how the atoms share the space.", "Our own script averages the atoms' charges, and gives any maximum of the density on a bond between two like atoms of a non-metal or metalloid to those atoms.", "Electrons between the atoms, as in an electride, count as an atom's unless the density has a maximum there.", "The values leave out spin–orbit coupling."], "caution": "The crystal's structure or ground state is in some doubt; see the notes after the results.", "structure": {"cell": {"a": 5.105}, "sites": [["Cs", "1a", 0, 0, 0], ["Au", "1b", 0.5, 0.5, 0.5], ["Cl", "3c", 0, 0.5, 0.5]], "relaxed_in": "r²SCAN+rVV10", "starting_structure": "a calculated one from the Materials Project"}, "values": {"mean_charges_e": {"Cs": 0.87, "Au": 0.68, "Cl": -0.52}, "mean_basin_volumes_Å3": {"Cs": 34.7, "Au": 18.3, "Cl": 26.7}}, "ground_state": {"method": "r²SCAN+rVV10", "program": "our DFT code", "energy_above_hull_meV_per_atom": 45, "magnetic_order": "none"}, "notes_on_the_results": {"notes": ["The remaining notes are on the crystal's structure and ground state.", "The crystal lies 45 meV per atom above another structure of this formula, a measured one (COD 1010201) in space group I4/mmm.", "In our runs, under 1% of the halogen-rich crystals that began from a measured structure were metals without moments. So the real crystal may distort, split its valences or take moments, and have a gap, though HSE06 seldom opened one in such a metal's own structure."]}, "run_times": {"this_property": ["Our DFT code, r²SCAN+rVV10 single point with Bader charges (5 atoms, 686 k-points): 10 s on 4 vCPUs (AMD EPYC)."]}}